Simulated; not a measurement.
{"material": "amorphous Sb₂₈Ga₁₀Te₆₂", "family": "selector and phase-change alloys", "design": {"base": "Te", "second": "Sb", "second_percent": 28, "third": "Ga", "third_percent": 10, "fourth": null, "fourth_percent": 0}, "nominal_atomic_percent": {"Ga": 10.0, "Sb": 28.0, "Te": 62.0}, "method": "A learned potential (a NEP) cooled 6 melts of about 100 atoms (starting temperature 1200 K) at 0.7 to 2.1 K/ps, under 0.3 GPa, and another, PET-MAD, annealed them. r²SCAN+rVV10 then relaxed each glass's atoms and volume at 0 K. The melts were cooled under a load, which was chosen to bring six trial glasses near their measured densities. So fast a quench leaves more disorder than a real glass has, and the composition may really crystallise or unmix. The cells were relaxed in r²SCAN+rVV10 at one k-point, without spin, first by VASP and then more tightly by our DFT code, which moved a cell's atoms by up to 0.98 Å. The density, the neighbours, the spectrum and HSE06's levels are our DFT code's, of the cells as it left them. The moduli, the formation energy and any dielectric constant are VASP's, of the cells as VASP had left them. A cell counts as relaxed if no force is over 0.15 eV/Å. A learned potential proposes how the ions follow a strain or a field, and directions in which it slides are pinned. That can leave one cell's modulus a fifth too high. The moduli are Voigt's averages, an upper bound. Neighbours are counted within 0.4 Å of the sum of their covalent radii but not across four-membered rings, and their means are over the atoms. The mean bond length averages each kind of bond's median. The formation energy is from the elements' crystals and molecules, whose runs had their own cutoff and k-meshes, with no correction. The electrons' responses are plain r²SCAN's. The spectrum is our DFT code's, of independent electrons on a 2×2×2 mesh, with the empty bands raised by HSE06's shift. Tauc's line is fitted where α is 100,000 to 400,000 per cm. The index is at 1550 nm, from that spectrum alone. The index leaves out the defects' absorption, below the Tauc gap or under 0.25 eV in r²SCAN. From that cut up to the foot of the range of Tauc's fit, or to 0.2 eV above the cut if that is higher, ε₂ is capped by a curve of Tauc's form, (1 − cut/E)², which is scaled to meet the spectrum there, so that ε₂ falls to zero with no step. That shape is a choice. The index's standard error holds the cut and the cap still. A nearly gapless cell's index can be a fifth from the others'. The gap between a cell's HSE06 levels is left out where its gap at Γ in r²SCAN+rVV10 is under 0.25 eV, as such a cell may have a lower state with spin. In plain r²SCAN the mean gap of the cells whose HSE06 gaps are given is 0.65 eV at Γ, but 0.47 eV on the spectrum's mesh, so a gap at Γ can overstate a cell's band gap.", "check_against_measurements": {"summary": "Against measurements on chalcogenide films and glasses, this method's mean error, and its root-mean-square error in a change, were: density 3% low and 4% (32 cases, and 1 with no value); Young's modulus 14% low and 20% (32 cases); index 7% high and 11% (18 cases); dielectric constant κ 4% high and 24% (8 cases, and 2 with no value); Tauc gap 22% low and 29% (27 cases). Over amorphous materials of all sorts, they were 1% high and 2% for 50 bond lengths, and 1% high and 13% for 53 coordination numbers. Between like materials the Tauc gap did no better than predicting no change. There were too few cases to judge dielectric constant κ. No formation energy or thermal conductivity was compared. The check didn't have the cap on the spectrum, or our DFT code's relaxation, spectra and levels, so the errors with those are untested.", "properties": {"density": {"bar": "met", "least_change_taken_as_resolved": "10%"}, "Young's modulus": {"bar": "missed, with an error in a change of 20%, against a bar of 13% and 44% for predicting no change", "least_change_taken_as_resolved": "22%"}, "refractive index": {"bar": "missed, with an error in a change of 11%, against a bar of 3.5% and 22% for predicting no change", "least_change_taken_as_resolved": "13%"}, "mean bond length": {"bar": "missed, with an error in a change of 2.7% among films, against a bar of 2% and 22% for predicting no change", "least_change_taken_as_resolved": "4%"}, "mean coordination number": {"bar": "missed, with an error in a change of 13% (15% among films), against a bar of 10% and 69% for predicting no change", "least_change_taken_as_resolved": "17%"}}, "failed": {"Tauc gap, between like materials": "an error in a change of 29%, against a bar of 9% and 24% for predicting no change"}}, "density_g_per_cm3": {"mean": 5.716, "standard_error": 0.017, "cells": 6}, "youngs_modulus_gpa": null, "refractive_index": {"mean": 4.421, "standard_error": 0.057, "cells": 6}, "tauc_gap_ev": {"mean": 0.762, "standard_error": 0.037, "cells": 6}, "mean_coordination": {"mean": 2.737, "standard_error": 0.024, "cells": 6}, "mean_bond_length_angstrom": {"mean": 2.813, "standard_error": 0.006, "cells": 6}, "formation_energy_ev_per_atom": {"mean": -0.071, "standard_error": 0.004, "cells": 6}, "reuss_lower_bound_on_youngs_modulus_gpa": null, "neighbours": {"Ga": {"Sb": {"number": 0.033, "median_distance_angstrom": 2.662}, "Te": {"number": 3.967, "median_distance_angstrom": 2.644}}, "Sb": {"Sb": {"number": 0.25, "median_distance_angstrom": 2.947}, "Te": {"number": 3.018, "median_distance_angstrom": 2.887}}, "Te": {"Ga": {"number": 0.64, "median_distance_angstrom": 2.644}, "Sb": {"number": 1.363, "median_distance_angstrom": 2.887}, "Te": {"number": 0.285, "median_distance_angstrom": 2.818}}}, "spectrum": {"note": "Near and below the gap it includes the defect states that so fast a quench leaves. There one cell's transition can dominate, and so coarse a mesh can exaggerate it. Points that those lowest transitions dominate are left out.", "photon_energy_ev": [0.8, 1.3, 1.8, 2.3, 2.8, 3.3, 3.8], "epsilon_2": [1.807, 8.189, 15.371, 19.546, 19.08, 16.53, 13.606]}, "each_cells_hse06_gap_between_levels_at_gamma_ev": [null, 1.048, 0.977, 0.965, 1.027, 0.542], "hse06_shift_of_the_spectrum_ev": 0.288, "each_cells_refractive_index": [4.576, 4.409, 4.218, 4.412, 4.321, 4.576], "notes_on_the_results": {"why_null": "Values of youngs_modulus_gpa and reuss_lower_bound_on_youngs_modulus_gpa that aren't known to be sound are left out.", "remarks": ["2 of the 6 melts showed Bragg peaks at first, and ended amorphous only when cooled again, faster.", "Cell 1 gave no response to a field. As VASP had left it, its gap in r²SCAN is under 0.25 eV, which is too narrow for a finite field.", "Cell 2 gave no response to a field. As VASP had left it, its electrons didn't converge along every axis, and its response is left out.", "Cell 4 gave no response to a field. As VASP had left it, its gap in r²SCAN is under 0.25 eV, which is too narrow for a finite field.", "HSE06's highest filled and lowest empty levels at Γ may be a defect's.", "HSE06's shift is how much further apart it puts the six levels on each side of the gap, on average, than r²SCAN does.", "Tauc's line is fitted to the cells' mean r²SCAN spectrum of independent electrons, raised by HSE06's shift, where α is 100,000 to 400,000 cm⁻¹.", "The cells that have a spectrum have a mean density of 5.716 g/cm³.", "These cells' mean spectrum absorbs at the index's wavelength (α is about 20,000 cm⁻¹, before any cap), so that figure is the real part.", "The index depends on the place and the shape of its cut. With a linear ramp from 0.2 eV below the cut to 0.2 eV above it, in place of the cap, it would be 4.432."]}, "run_times": ["melt and quench on a learned NEP in LAMMPS, and an anneal on PET-MAD-S 1.6, 6 runs (100 atoms): 923 to 1,174 s each on 4 vCPUs (AMD EPYC).", "r²SCAN+rVV10 relaxation in our DFT code, 6 runs (100 atoms): 185 to 520 s each on 8 vCPUs (Intel Xeon).", "r²SCAN optical spectrum and HSE06 levels in our DFT code, 6 runs (100 atoms): 130 to 222 s each on 16 vCPUs (AMD EPYC, Intel Xeon)."]}